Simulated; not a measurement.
{"formula": "LaCoGe3", "space_group": "I4mm", "property": "Bader charges", "method": {"name": "r²SCAN, with Bader's analysis of the density", "program": "our DFT code", "known_error": "In our tests on over 100 crystals, our DFT code's and VASP's mean charges of an element differed by 0.01 e in the median, and by about 0.3 e at most, in perchlorates, where our DFT code's match a calculation with all the electrons."}, "notes": ["Sites are numbered by element in the order of the structure's list, and are given only where an element's atoms differ by 0.05 e or more.", "A Bader charge is not an oxidation state: in a salt it's usually smaller, and in an alloy it also counts how the atoms share the space.", "Our own script averages the atoms' charges, and gives any maximum of the density on a bond between two like atoms of a non-metal or metalloid to those atoms.", "Electrons between the atoms, as in an electride, count as an atom's unless the density has a maximum there."], "values": {"mean_charges_e": {"La": 1.51, "Co": -0.43, "Ge": -0.36}, "charges_of_unlike_sites_e": {"Ge1": -0.55, "Ge2": -0.27}, "mean_basin_volumes_Å3": {"La": 21.0, "Co": 14.3, "Ge": 19.2}}, "structure": {"cell": {"a": 4.342, "c": 9.855}, "sites": [["La", "2a", 0, 0, 0], ["Co", "2a", 0, 0, 0.334], ["Ge", "2a", 0, 0, 0.5668], ["Ge", "4b", 0, 0.5, 0.2415]], "relaxed_in": "r²SCAN", "starting_structure": "a measured one from the Crystallography Open Database"}, "ground_state": {"method": "r²SCAN", "program": "our DFT code", "energy_above_hull_meV_per_atom": 0, "magnetic_order": "none"}, "run_times": {"this_property": ["Our DFT code, r²SCAN single point with Bader charges (5 atoms, 972 k-points): 18 s on 4 vCPUs (AMD EPYC)."]}}